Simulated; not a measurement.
{"formula": "C3H3KO3", "space_group": "P2_1/c", "property": "refractive index and optical absorption", "method": {"name": "r²SCAN+rVV10 by independent particles, moved to HSE06's gap, without excitons, local fields, phonons or spin–orbit coupling", "program": "dft", "known_error": "In our tests on 54 crystals with direct gaps over 1.2 eV, it missed the refractive index measured below the gap by 3% on average, while Abbe numbers were about a quarter too high, and absorption near the edge was often only half the measured."}, "notes": ["Local fields would lower the index and the absorption most for light polarised perpendicular to its layers. In our tests on four layered semiconductors, that index less the one within the layers was 0.2 to 0.6 too high, so a large birefringence may be half the real one, and a small one many times too small or of the wrong sign.", "Coordinates of k are in the reciprocal axes of the conventional cell.", "The remaining notes are on the crystal's structure and ground state.", "The gap in r²SCAN+rVV10 is typically 20 to 30% too narrow, by our tests."], "structure": {"cell": {"a": 3.891, "b": 5.828, "c": 21.342, "beta": 95.84}, "sites": [["K", "4e", 0.1712, 0.1291, 0.1934], ["H", "4e", 0.2241, 0.709, 0.0012], ["H", "4e", 0.3224, 0.5789, 0.5617], ["H", "4e", 0.342, 0.2292, 0.9678], ["C", "4e", 0.3772, 0.5738, 0.093], ["C", "4e", 0.391, 0.7463, 0.5435], ["C", "4e", 0.4012, 0.114, 0.343], ["O", "4e", 0.2009, 0.0984, 0.5855], ["O", "4e", 0.3165, 0.1825, 0.8302], ["O", "4e", 0.3326, 0.5594, 0.8095]], "relaxed_in": "r²SCAN+rVV10", "starting_structure": "a measured one from the Crystallography Open Database"}, "values": {"refractive_index_at_long_wavelengths": 1.53, "electronic_permittivity": 2.34, "refractive_index_at_589_nm": 1.55, "refractive_index_at_589_nm_by_polarisation": {"at 35° from a": 1.46, "at 41° from c": 1.53, "along b": 1.65}, "birefringence_at_long_wavelengths": 0.179, "birefringence_at_589_nm": 0.192, "abbe_number": 50, "onset_of_direct_absorption_at_1_per_μm_eV": 4.62, "onset_above_band_gap_eV": 0.44, "onset_of_direct_absorption_at_10_per_μm_eV": 5.72, "direct_absorption_at_589_nm_per_μm": 0, "efficiency_of_an_ideal_solar_cell_0.5_μm_thick_by_direct_absorption_percent": 0.0}, "ground_state": {"method": "r²SCAN+rVV10", "program": "dft", "energy_above_hull_meV_per_atom": 174, "magnetic_order": "none"}, "notes_on_the_results": {"notes": ["Every transition is moved up by 1.36 eV, which makes the least direct gap 4.30 eV, as in HSE06. The band gap in HSE06 is 4.18 eV, and without phonons nothing is absorbed between the two.", "The transition across r²SCAN+rVV10's least direct gap, at a point near k = (0, 0.41, 0), is forbidden or nearly so: its Kane energy 2|p|²/m is under 0.01 eV. No transition at that point up to 3.0 eV higher has a mean Kane energy of 1 eV.", "Direct absorption that is under 1 per μm, but can still matter in a thick piece, begins at the least direct gap of 4.30 eV.", "Some polarisation reaches 1 per μm at 4.55 eV, and at 4.76 eV all of them do, a spread of 0.21 eV. The first polarisation lies perpendicular to the ab plane and the last perpendicular to the bc plane, 84° apart.", "Up to 11 eV, the mean ε₂, smoothed, has peaks of 0.81 at 6.0 eV, 2.8 at 8.1 eV and 2.5 at 9.4 eV.", "The onsets share the error of HSE06's gap. In our tests on crystals other than halides to which it gave 4 to 6 eV, HSE06 missed 14 measured band gaps by 0.4 eV on average, nearly always too narrow, and 28 edges of absorption by as much, either way.", "The remaining notes are on the crystal's structure and ground state.", "Its volume ends 6% smaller than in the measured structure from which it began. The calculation leaves out thermal and zero-point expansion."]}, "run_times": {"this_property": ["HSE06 single point with band energies (40 atoms, 24 k-points, bands at 7 k-points): 26 s on 32 vCPUs (AMD EPYC).", "r²SCAN+rVV10 single point with independent-particle optics, 2 runs (40 atoms, 36 k-points): 18 s (1 k-point for the optics, 60 empty bands) and 2.5 min (109 empty bands) on 16 vCPUs (AMD EPYC).", "Together these used 58 vCPU-minutes."]}}